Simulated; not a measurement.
{"material": "amorphous HfO₂", "defect": "interstitial C", "method": "These results are calculated by density functional theory, in the hybrid HSE06 unless a key names another functional. The film is modelled by 6 periodic cells, with no surface, which were chosen from 12 for a low energy and a wide gap. First the learned potential PET-MAD-S 1.6 quenched them from the melt at about 70 K/ps, with springs to keep hot anions from pairing. r²SCAN then aged each by keeping whichever of over 100 local disturbances lowered it, and r²SCAN+rVV10 relaxed it to zero stress. Plain r²SCAN then relaxed its atoms once more. Each site is a random hollow of a cell. The film only relaxes about the defect, and isn't melted or annealed with it, so an impurity that was there during growth may be bonded otherwise. The search can move the defect by a bond or more, and to another place at each charge. Our plane-wave PAW DFT code relaxed each charge at fixed volume and spin, first in r²SCAN (500 eV) from distorted starts and from the neighbouring charges' structures, and then in HSE06 (450 eV) from the best of those, at Γ. Spin–orbit coupling and zero-point motion are left out. Charged cells have Kumagai and Oba's correction, and vertical levels that of Gake et al., both in our own code, with the film's dielectric constants from perturbation theory in r²SCAN, at Γ in one to three of its cells.", "known_error": "In our tests, mostly on vacancies, H and main-group guests in oxides and nitrides, a site's thermodynamic level in HSE06 moved by 0.05 eV in VASP at the same structures (root mean square), by 0.2 in a cell four times as large, and by 0.2 with 60% more starts, which moved a mean of six sites by 0.1. Most hardly moved, and a few by 1 eV or more. Those starts moved HSE06's vertical levels by 0.4 eV, and formation energies in both HSE06 and r²SCAN by 0.2, apart from two sites in Si₃N₄. Where we compared them, HSE06's gaps of such cells lay from about 1.5 eV under measured ones (SiO₂ and AlN) to about 1 over (Nb₂O₅), so whether a level near an edge is in a real film's gap isn't settled.", "check_against_measurements": "In HSE06, eleven vertical levels in amorphous oxides were 0.9 eV from measured absorption, photoemission and detrapping energies (root mean square), which misses our bar of 0.6, though an absorption also has the attraction that these leave out. The error in a change was 1.2 eV, against 2.1 for predicting none. HSE06's thermodynamic levels in two silicate glasses failed against redox potentials in melts: under 80% of pairs were in order, and changes were worse than predicting none. A melt compensates each charge and these cells don't, and the errors follow the defect's charge, by about 1 eV for each unit.", "definitions": "A level is the Fermi level at which two relaxed charges are equal in energy, whatever barrier lies between them. A vertical level keeps the atoms of its first charge, and has no attraction between electron and hole. Each method's edges are its own highest filled and lowest empty levels of the same cell with nothing added. They can be tail states, and they and the film's own traps can lie on the miscoordinated atoms that a fast quench leaves. U is the level at which a charge gains an electron less that at which it loses one. It is given only at sites where every carrier is on or beside the defect, and the spin on the C changes in both steps with no bond between anions made or broken, so its mean needn't be the difference of the mean levels. A carrier counts as spread if under about half of it lies in a sphere of 15 atoms' volume. So small a cell can't hold a shallow, hydrogen-like state. A state with no unpaired electron is spin-restricted. Each method has its own state of each charge, which is the lowest that it found, except that one with a spread carrier has to be 0.7 eV lower to count, and one with a carrier trapped elsewhere 0.5 eV. Charges that weren't tried can be lower, as the film itself can trap further carriers. A bond is any contact within 0.45 Å of the covalent radii's sum that no third atom bridges at over 80°. Formation energies have the Fermi level at the method's own valence edge, and exchange atoms with graphite. They leave out what the glass itself gained, where undoing the defect shows a gain. If the C held all the change, its formal valence would be the charge. An atom's spin or share is that in its Voronoi cell.", "charges_tried": ["+4", "+3", "+2", "+1", "0", "−1", "−2", "−3", "−4"], "site": "1 of 6", "place_angstrom": [9.73, 5.47, 7.56], "the_host_cells_atoms_by_number_of_bonds_in_r2scan": {"Hf": {"6": 14, "7": 14, "8": 8}, "O": {"2": 1, "3": 41, "4": 29, "5": 1}}, "structure_before_relaxing_made_from_the_r2scan_host": {"lattice_angstrom": [[10.566, 0.143, -0.157], [0.142, 10.863, -0.103], [-0.16, -0.101, 11.085]], "positions_angstrom": {"Hf1": [2.83, 9.88, 4.2], "Hf2": [1.1, 7.46, 5.82], "Hf3": [1.39, 3.92, 6.67], "Hf4": [3.85, 0.9, 6.82], "Hf5": [7.63, 8.93, 0.02], "Hf6": [0.51, 0.97, 2.54], "Hf7": [5.43, 5.91, 0.82], "Hf8": [6.88, 2.79, 9.57], "Hf9": [0.2, 3.37, 9.79], "Hf10": [7.76, 5.95, 9.0], "Hf11": [4.7, 8.28, 9.58], "Hf12": [6.27, 1.46, 5.02], "Hf13": [2.4, 4.17, 1.29], "Hf14": [4.3, 10.54, 1.34], "Hf15": [9.91, 8.02, 3.05], "Hf16": [9.15, 10.54, 5.29], "Hf17": [3.37, 2.3, 9.87], "Hf18": [4.66, 7.24, 6.59], "Hf19": [7.89, 0.35, 2.36], "Hf20": [9.37, 0.56, 10.02], "Hf21": [6.86, 10.21, 8.13], "Hf22": [10.09, 8.23, 8.78], "Hf23": [8.76, 3.55, 6.16], "Hf24": [6.33, 8.5, 3.11], "Hf25": [0.06, 4.59, 3.46], "Hf26": [2.98, 2.38, 4.25], "Hf27": [1.3, 10.69, 7.79], "Hf28": [5.25, 2.62, 1.64], "Hf29": [8.43, 3.65, 1.19], "Hf30": [0.07, 6.25, 0.44], "Hf31": [7.87, 7.48, 5.91], "Hf32": [2.57, 5.91, 9.0], "Hf33": [5.49, 4.24, 6.86], "Hf34": [1.37, 9.25, 11.39], "Hf35": [6.95, 5.21, 3.91], "Hf36": [3.57, 5.76, 3.68], "O37": [3.37, 9.23, 10.92], "O38": [9.57, 8.49, 5.09], "O39": [4.22, 0.54, 4.81], "O40": [8.63, 4.25, 3.15], "O41": [2.27, 2.12, 6.36], "O42": [9.65, 5.28, 9.69], "O43": [1.65, 5.54, 2.61], "O44": [7.63, 1.1, 8.89], "O45": [7.4, 4.0, 7.93], "O46": [3.64, 5.94, 1.58], "O47": [0.39, 12.24, 8.94], "O48": [6.81, 3.52, 5.24], "O49": [5.11, 5.43, 5.17], "O50": [10.19, 3.73, 7.6], "O51": [8.99, 2.66, 10.37], "O52": [10.46, 3.65, 5.08], "O53": [4.62, 2.68, 5.79], "O54": [3.1, 7.26, 5.18], "O55": [4.35, 1.15, 11.2], "O56": [5.33, 8.9, 7.7], "O57": [0.48, 11.11, 0.58], "O58": [2.15, -0.59, 2.12], "O59": [1.9, 2.61, -0.04], "O60": [2.14, 3.74, 8.69], "O61": [1.23, 8.68, 4.12], "O62": [7.28, 10.46, 4.15], "O63": [7.04, 4.73, 10.56], "O64": [3.84, 1.41, 2.5], "O65": [6.16, 7.8, 1.01], "O66": [2.97, 0.69, 8.67], "O67": [1.38, 2.88, 2.81], "O68": [6.01, 9.84, 10.01], "O69": [10.43, 4.32, 0.96], "O70": [8.49, 10.78, 0.35], "O71": [8.93, 7.05, 7.67], "O72": [0.64, 8.7, 7.35], "O73": [0.51, 8.13, 1.46], "O74": [8.61, 9.6, 9.19], "O75": [5.5, 6.5, 3.01], "O76": [8.98, 7.48, 10.52], "O77": [10.68, 6.4, 4.44], "O78": [6.57, 1.85, 3.04], "O79": [4.28, 3.85, 0.23], "O80": [2.4, 4.37, 4.91], "O81": [1.57, 5.08, 10.73], "O82": [3.95, 5.31, 7.51], "O83": [3.97, 3.81, 2.96], "O84": [7.83, 7.12, 3.82], "O85": [8.25, 5.44, 5.61], "O86": [5.99, 8.08, 5.23], "O87": [9.84, 10.76, 3.3], "O88": [0.06, 11.17, 6.43], "O89": [6.11, -0.6, 1.78], "O90": [9.62, 6.34, 2.04], "O91": [6.39, 6.3, 7.3], "O92": [4.21, 6.37, 10.19], "O93": [3.28, 7.69, 8.19], "O94": [6.61, 7.43, 9.67], "O95": [6.91, 2.36, 0.45], "O96": [5.85, 0.65, 6.95], "O97": [9.22, 1.97, 2.02], "O98": [1.09, 7.4, 10.07], "O99": [8.2, 1.56, 5.74], "O100": [6.47, 4.42, 1.95], "O101": [8.0, 9.49, 6.66], "O102": [0.52, 9.84, 9.56], "O103": [8.29, 8.94, 2.13], "O104": [1.32, 5.94, 7.26], "O105": [1.69, 0.76, 4.18], "O106": [2.78, 10.13, 6.31], "O107": [4.37, 9.18, 3.05], "O108": [5.03, 2.86, 8.65], "C109": [9.73, 5.47, 7.56]}}, "gap_in_hse06_ev": 5.63, "gap_in_r2scan_ev": 4.49, "levels": [{"charges": "+4/+3", "above_valence_edge_in_hse06_ev": 3.91, "below_conduction_edge_in_hse06_ev": 1.72, "above_valence_edge_in_r2scan_ev": 3.06}, {"charges": "+3/+2", "above_valence_edge_in_hse06_ev": 2.11, "below_conduction_edge_in_hse06_ev": 3.53, "above_valence_edge_in_r2scan_ev": 1.33}, {"charges": "+2/+1", "above_valence_edge_in_hse06_ev": 4.5, "below_conduction_edge_in_hse06_ev": 1.13, "above_valence_edge_in_r2scan_ev": 3.6}, {"charges": "+1/0", "above_valence_edge_in_hse06_ev": 3.79, "below_conduction_edge_in_hse06_ev": 1.84, "above_valence_edge_in_r2scan_ev": 2.96, "notes_on_hse06": ["Here neither charge is the lowest anywhere in the gap."]}, {"charges": "0/−1", "above_valence_edge_in_hse06_ev": 3.52, "below_conduction_edge_in_hse06_ev": 2.11, "above_valence_edge_in_r2scan_ev": 2.65, "notes_on_hse06": ["Here neither charge is the lowest anywhere in the gap."]}, {"charges": "−1/−2", "above_valence_edge_in_hse06_ev": 3.12, "below_conduction_edge_in_hse06_ev": 2.51, "above_valence_edge_in_r2scan_ev": 2.37}, {"charges": "−2/−3", "above_valence_edge_in_hse06_ev": 4.49, "below_conduction_edge_in_hse06_ev": 1.15, "above_valence_edge_in_r2scan_ev": 3.49}, {"charges": "−3/−4", "above_valence_edge_in_hse06_ev": 3.02, "below_conduction_edge_in_hse06_ev": 2.62, "above_valence_edge_in_r2scan_ev": 2.26}, {"charges": "+4/+2", "above_valence_edge_in_hse06_ev": 3.01, "below_conduction_edge_in_hse06_ev": 2.62, "above_valence_edge_in_r2scan_ev": 2.2}, {"charges": "+2/0", "above_valence_edge_in_hse06_ev": 4.15, "below_conduction_edge_in_hse06_ev": 1.48, "above_valence_edge_in_r2scan_ev": 3.28}, {"charges": "+1/−1", "above_valence_edge_in_hse06_ev": 3.66, "below_conduction_edge_in_hse06_ev": 1.98, "above_valence_edge_in_r2scan_ev": 2.8, "notes_on_hse06": ["Here neither charge is the lowest anywhere in the gap."]}, {"charges": "0/−2", "above_valence_edge_in_hse06_ev": 3.32, "below_conduction_edge_in_hse06_ev": 2.31, "above_valence_edge_in_r2scan_ev": 2.51}, {"charges": "−2/−4", "above_valence_edge_in_hse06_ev": 3.75, "below_conduction_edge_in_hse06_ev": 1.88, "above_valence_edge_in_r2scan_ev": 2.87}, {"charges": "+2/−2", "above_valence_edge_in_hse06_ev": 3.74, "below_conduction_edge_in_hse06_ev": 1.9, "above_valence_edge_in_r2scan_ev": 2.89}], "vertical_levels": [{"from_charge": "+3", "to_charge": "+4", "above_valence_edge_in_hse06_ev": 1.58, "below_conduction_edge_in_hse06_ev": 4.06}, {"from_charge": "+3", "to_charge": "+2", "above_valence_edge_in_hse06_ev": 4.77, "below_conduction_edge_in_hse06_ev": 0.86}, {"from_charge": "+2", "to_charge": "+3", "above_valence_edge_in_hse06_ev": 0.17, "below_conduction_edge_in_hse06_ev": 5.46}, {"from_charge": "+1", "to_charge": "+2", "above_valence_edge_in_hse06_ev": 2.32, "below_conduction_edge_in_hse06_ev": 3.32}, {"from_charge": "+1", "to_charge": "0", "above_valence_edge_in_hse06_ev": 5.44, "below_conduction_edge_in_hse06_ev": 0.2}, {"from_charge": "0", "to_charge": "+1", "above_valence_edge_in_hse06_ev": 1.61, "below_conduction_edge_in_hse06_ev": 4.02}, {"from_charge": "0", "to_charge": "−1", "above_valence_edge_in_hse06_ev": 5.09, "below_conduction_edge_in_hse06_ev": 0.55}, {"from_charge": "−1", "to_charge": "0", "above_valence_edge_in_hse06_ev": 1.83, "below_conduction_edge_in_hse06_ev": 3.81}, {"from_charge": "−1", "to_charge": "−2", "above_valence_edge_in_hse06_ev": 4.55, "below_conduction_edge_in_hse06_ev": 1.09}, {"from_charge": "−2", "to_charge": "−1", "above_valence_edge_in_hse06_ev": 1.34, "below_conduction_edge_in_hse06_ev": 4.29}, {"from_charge": "−3", "to_charge": "−2", "above_valence_edge_in_hse06_ev": 1.51, "below_conduction_edge_in_hse06_ev": 4.13}, {"from_charge": "−3", "to_charge": "−4", "above_valence_edge_in_hse06_ev": 4.01, "below_conduction_edge_in_hse06_ev": 1.62}, {"from_charge": "−4", "to_charge": "−3", "above_valence_edge_in_hse06_ev": 2.06, "below_conduction_edge_in_hse06_ev": 3.57}], "u_by_charge_in_hse06_ev": {"+3": -1.81, "+2": 2.4, "+1": -0.71, "0": -0.27, "−1": -0.4, "−2": 1.37, "−3": -1.47}, "states_in_hse06": [{"charge": "+4", "unpaired_electrons": 0, "lowest_of_the_charges_tried_at_fermi_levels": "below 3.01 eV", "formation_energy_in_r2scan_ev": -5.71, "correction_included_in_hse06_ev": 1.59, "bonds_of_the_added_C": "O at 1.27, O at 1.27, O at 1.27 Å", "unpaired_electrons_tried_in_either_method": [0], "starts": {"HSE06": 1, "r²SCAN": 15}, "largest_force_ev_per_angstrom": 0.032, "relaxed_positions_of_atoms_that_moved_over_0.15_angstrom": {"Hf4": [3.8, 1.05, 6.89], "Hf9": [0.17, 3.58, 9.82], "Hf11": [4.88, 8.23, 9.7], "Hf12": [6.39, 1.3, 5.01], "Hf26": [3.02, 2.47, 4.12], "Hf27": [2.2, 9.62, 8.18], "O39": [4.31, 0.93, 4.89], "O41": [1.44, 1.82, 6.95], "O42": [9.65, 5.5, 9.71], "O47": [0.33, 12.35, 8.65], "O48": [6.52, 3.34, 5.37], "O50": [10.14, 3.89, 7.62], "O53": [3.61, 2.97, 6.24], "O56": [5.41, 8.8, 7.79], "O62": [7.44, 10.46, 4.19], "O65": [6.04, 7.86, 0.92], "O66": [3.04, 0.56, 8.74], "O72": [0.71, 8.54, 7.35], "O73": [0.65, 8.08, 1.62], "O76": [9.25, 7.8, 10.7], "O80": [2.21, 4.43, 4.77], "O82": [3.91, 5.52, 7.53], "O85": [8.11, 5.38, 5.59], "O88": [0.14, 11.03, 6.91], "O93": [3.23, 7.91, 8.3], "O94": [6.79, 7.36, 9.74], "O99": [8.35, 1.55, 5.78], "O106": [2.97, 10.1, 6.32], "C109": [11.08, 1.33, 7.41]}}, {"charge": "+3", "unpaired_electrons": 1, "carriers": "on or beside the defect", "formation_energy_in_r2scan_ev": -2.65, "correction_included_in_hse06_ev": 0.91, "bonds_of_the_added_C": "O at 1.32, O at 1.35, O at 1.35, Hf at 2.58 Å", "atoms_with_most_spin": [{"atom": "C109", "spin": 0.45}, {"atom": "O88", "spin": 0.14, "from_the_added_atom_angstrom": 1.3, "bonds": "C at 1.32, Hf at 2.00 Å"}, {"atom": "Hf27", "spin": 0.11, "from_the_added_atom_angstrom": 2.6, "bonds": "O at 2.04, O at 2.06, O at 2.07, O at 2.08, O at 2.09, C at 2.58 Å"}, {"atom": "O47", "spin": 0.1, "from_the_added_atom_angstrom": 1.3, "bonds": "C at 1.35, Hf at 2.20, Hf at 2.31 Å"}], "other_minima": [{"uncorrected_energy_over_this_in_hse06_ev": 0.13, "unpaired_electrons": 1}], "unpaired_electrons_tried_in_either_method": [1], "starts": {"HSE06": 2, "r²SCAN": 30}, "largest_force_ev_per_angstrom": 0.017, "relaxed_positions_of_atoms_that_moved_over_0.15_angstrom": {"Hf4": [3.75, 1.06, 6.88], "Hf11": [4.85, 8.25, 9.68], "Hf12": [6.35, 1.29, 5.0], "Hf26": [3.01, 2.47, 4.11], "Hf27": [2.18, 9.71, 8.19], "O39": [4.27, 0.92, 4.88], "O41": [1.6, 1.77, 7.01], "O47": [0.36, 12.3, 8.69], "O48": [6.5, 3.36, 5.35], "O53": [3.67, 3.0, 6.21], "O65": [6.04, 7.86, 0.94], "O66": [3.2, 0.52, 8.79], "O73": [0.58, 8.08, 1.59], "O76": [9.16, 7.7, 10.64], "O80": [2.2, 4.41, 4.77], "O82": [3.95, 5.54, 7.56], "O88": [0.03, 11.16, 6.75], "O93": [3.2, 7.93, 8.3], "O106": [2.97, 10.09, 6.31], "C109": [11.28, 1.11, 7.48]}}, {"charge": "+2", "unpaired_electrons": 0, "carriers": "on or beside the defect", "lowest_of_the_charges_tried_at_fermi_levels": "above 3.01 eV and below 3.74 eV", "formation_energy_in_r2scan_ev": -1.32, "correction_included_in_hse06_ev": 0.43, "bonds_of_the_added_C": "O at 1.26, O at 1.31, Hf at 2.30 Å", "unpaired_electrons_tried_in_either_method": [0, 2], "starts": {"HSE06": 1, "r²SCAN": 50}, "largest_force_ev_per_angstrom": 0.014, "relaxed_positions_of_atoms_that_moved_over_0.15_angstrom": {"Hf11": [4.86, 8.21, 9.68], "Hf27": [2.2, 9.74, 8.26], "O37": [3.32, 9.31, 10.77], "O47": [0.23, 12.17, 8.61], "O56": [5.4, 8.8, 7.79], "O65": [6.04, 7.86, 0.92], "O66": [3.17, 0.59, 8.73], "O73": [0.61, 8.07, 1.6], "O76": [9.17, 7.67, 10.67], "O88": [0.0, 11.28, 6.63], "O93": [3.23, 7.84, 8.29], "O94": [6.76, 7.35, 9.72], "O106": [2.97, 9.99, 6.36], "C109": [11.09, 0.64, 7.63]}}, {"charge": "+1", "unpaired_electrons": 1, "carriers": "on or beside the defect", "formation_energy_in_r2scan_ev": 2.28, "correction_included_in_hse06_ev": 0.17, "bonds_of_the_added_C": "O at 1.37, O at 1.42, Hf at 2.17 Å", "atoms_with_most_spin": [{"atom": "C109", "spin": 0.6}, {"atom": "O50", "spin": 0.11, "from_the_added_atom_angstrom": 1.4, "bonds": "C at 1.42, Hf at 2.15, Hf at 2.22, Hf at 2.30 Å"}], "other_minima": [{"uncorrected_energy_over_this_in_hse06_ev": 0.14, "unpaired_electrons": 1}], "unpaired_electrons_tried_in_either_method": [1], "starts": {"HSE06": 2, "r²SCAN": 36}, "largest_force_ev_per_angstrom": 0.051, "relaxed_positions_of_atoms_that_moved_over_0.15_angstrom": {"Hf9": [0.21, 3.57, 10.04], "Hf27": [1.36, 10.56, 7.68], "O42": [9.64, 5.43, 9.76], "O47": [0.2, 12.46, 8.62], "O50": [10.21, 3.87, 7.82], "O76": [9.08, 7.67, 10.62], "O88": [0.09, 11.01, 6.36], "O99": [8.19, 1.5, 5.55], "C109": [9.99, 2.48, 7.6]}}, {"charge": "0", "unpaired_electrons": 0, "carriers": "on or beside the defect", "formation_energy_in_r2scan_ev": 5.24, "bonds_of_the_added_C": "O at 1.26, Hf at 2.29, Hf at 2.38 Å", "unpaired_electrons_tried_in_either_method": [0, 2], "starts": {"HSE06": 2, "r²SCAN": 46}, "largest_force_ev_per_angstrom": 0.028, "relaxed_positions_of_atoms_that_moved_over_0.15_angstrom": {"Hf9": [0.25, 3.37, 9.96], "Hf23": [8.86, 3.5, 5.6], "O40": [8.66, 4.17, 3.32], "O45": [6.92, 4.33, 8.2], "O50": [8.84, 3.06, 7.63], "O52": [10.72, 3.58, 4.88], "O56": [5.23, 9.03, 7.71], "O63": [7.16, 4.81, 10.73], "O80": [2.55, 4.37, 4.97], "O88": [-0.06, 11.19, 6.52], "O91": [6.41, 6.54, 7.25], "O99": [8.27, 1.54, 5.28], "O108": [5.02, 2.66, 8.62], "C109": [10.01, 3.53, 7.65]}}, {"charge": "−1", "unpaired_electrons": 1, "carriers": "on or beside the defect", "formation_energy_in_r2scan_ev": 7.89, "correction_included_in_hse06_ev": 0.01, "bonds_of_the_added_C": "O at 1.41, Hf at 2.17, Hf at 2.30, Hf at 2.31 Å", "atoms_with_most_spin": [{"atom": "C109", "spin": 0.6}, {"atom": "O42", "spin": 0.11, "from_the_added_atom_angstrom": 1.4, "bonds": "C at 1.41, Hf at 2.19, Hf at 2.23 Å"}], "unpaired_electrons_tried_in_either_method": [1, 3], "starts": {"HSE06": 1, "r²SCAN": 23}, "largest_force_ev_per_angstrom": 0.026, "relaxed_positions_of_atoms_that_moved_over_0.15_angstrom": {"Hf8": [6.72, 2.78, 9.49], "Hf10": [7.43, 5.91, 8.9], "O42": [8.52, 5.36, 11.0], "O45": [7.29, 3.91, 7.8], "O63": [6.23, 4.73, 10.07], "O69": [10.59, 4.3, 1.08], "O73": [0.67, 8.06, 1.56], "O76": [9.18, 7.79, 10.7], "O90": [9.74, 6.35, 2.2], "O92": [4.11, 6.51, 10.19], "O95": [6.93, 2.5, 0.37], "O108": [4.91, 2.64, 8.53], "C109": [9.26, 5.2, 9.82]}}, {"charge": "−2", "unpaired_electrons": 0, "carriers": "on or beside the defect", "lowest_of_the_charges_tried_at_fermi_levels": "above 3.74 eV and below 3.75 eV", "formation_energy_in_r2scan_ev": 10.26, "correction_included_in_hse06_ev": 0.18, "bonds_of_the_added_C": "O at 1.51, Hf at 2.13, Hf at 2.23, Hf at 2.26, Hf at 2.27 Å", "unpaired_electrons_tried_in_either_method": [0, 2], "starts": {"HSE06": 1, "r²SCAN": 33}, "largest_force_ev_per_angstrom": 0.043, "relaxed_positions_of_atoms_that_moved_over_0.15_angstrom": {"Hf8": [6.72, 2.59, 9.49], "O45": [6.2, 4.52, 8.74], "O63": [7.3, 5.06, 10.99], "O91": [6.41, 6.44, 7.14], "O96": [5.89, 0.53, 6.85], "O108": [4.88, 2.33, 8.56], "C109": [7.4, 3.97, 8.0]}}, {"charge": "−3", "unpaired_electrons": 1, "carriers": "on or beside the defect", "formation_energy_in_r2scan_ev": 13.75, "correction_included_in_hse06_ev": 0.45, "bonds_of_the_added_C": "Hf at 2.15, Hf at 2.23, Hf at 2.28, Hf at 2.31 Å", "atoms_with_most_spin": [{"atom": "C109", "spin": 0.69}], "unpaired_electrons_tried_in_either_method": [1], "starts": {"HSE06": 1, "r²SCAN": 30}, "largest_force_ev_per_angstrom": 0.036, "relaxed_positions_of_atoms_that_moved_over_0.15_angstrom": {"Hf7": [5.5, 5.93, 0.67], "Hf8": [6.53, 2.79, 9.49], "Hf10": [7.74, 5.8, 9.23], "Hf17": [3.22, 2.22, 9.9], "Hf30": [-0.13, 6.2, 0.45], "O42": [9.81, 5.37, 9.49], "O43": [1.77, 5.52, 2.72], "O45": [6.13, 4.72, 10.11], "O46": [3.73, 5.81, 1.56], "O63": [8.18, 5.41, 11.3], "O69": [10.55, 4.34, 1.09], "O71": [8.77, 7.07, 7.77], "O76": [9.05, 7.7, 10.57], "O79": [4.14, 3.72, 0.21], "O90": [9.76, 6.37, 2.22], "O92": [4.06, 6.47, 10.24], "O108": [4.77, 2.61, 8.49], "C109": [7.44, 3.92, 7.91]}}, {"charge": "−4", "unpaired_electrons": 0, "carriers": "on or beside the defect", "lowest_of_the_charges_tried_at_fermi_levels": "above 3.75 eV", "formation_energy_in_r2scan_ev": 16.01, "correction_included_in_hse06_ev": 0.96, "bonds_of_the_added_C": "Hf at 2.07, Hf at 2.16, Hf at 2.20, Hf at 2.21 Å", "unpaired_electrons_tried_in_either_method": [0], "starts": {"HSE06": 1, "r²SCAN": 38}, "largest_force_ev_per_angstrom": 0.035, "relaxed_positions_of_atoms_that_moved_over_0.15_angstrom": {"Hf7": [5.49, 5.92, 0.67], "Hf8": [6.57, 2.78, 9.43], "Hf10": [7.69, 5.73, 9.14], "Hf17": [3.23, 2.22, 9.9], "Hf30": [-0.15, 6.18, 0.45], "O42": [9.8, 5.38, 9.47], "O43": [1.76, 5.5, 2.74], "O45": [6.12, 4.69, 10.16], "O46": [3.71, 5.81, 1.56], "O63": [8.2, 5.41, 11.27], "O69": [10.55, 4.33, 1.09], "O71": [8.78, 7.06, 7.74], "O76": [9.09, 7.75, 10.62], "O79": [4.12, 3.71, 0.22], "O90": [9.75, 6.37, 2.22], "O92": [4.05, 6.47, 10.25], "O108": [4.77, 2.59, 8.48], "C109": [7.39, 3.92, 7.91]}}]}